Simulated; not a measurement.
{"formula": "TiO2", "space_group": "P4_2/mnm", "property": "the electronic and static permittivities, Born charges and optical vibrations at Γ", "method": {"name": "the dielectric response, starting from the crystal as relaxed in B3LYP", "program": "our DFT code", "run_in": "B3LYP", "as_run": ["Our DFT code calculated the response to a field and the vibrations at Γ by perturbation theory in B3LYP, for the relaxed crystal."], "by_quantity": ["birefringence: B3LYP, of the electrons alone, at long wavelengths; in size", "refractive index: B3LYP, of the electrons alone, at long wavelengths"], "in_general": "Perturbation theory gives the electronic permittivity and, except in most magnets, the Born charges. Where it can't take the ground state's functional, another stands in. Harmonic vibrations give the ions' part. Against measurements, r²SCAN's electronic permittivity was typically 5% off (HSE06's 2%), at worst 31% high or 66% low, and the top frequency 3%. Across 120 crystals, r²SCAN's static permittivity was typically 4% off below 20, and 21% above. Our DFT code gives the electrons' response and force constants. A repeat uses VASP. Our own scripts take slopes where runs give only forces or Berry phases, impose symmetry and sum rules, find the modes, and apply Gonze and Lee's formulas."}, "notes": ["Our DFT code calculated the response to a field and the vibrations at Γ by perturbation theory in B3LYP, for the relaxed crystal."], "caution": "Some of these results are doubtful; see the notes after them.", "structure": {"cell": {"a": 4.621, "c": 2.962}, "sites": [["Ti", "2a", 0, 0, 0], ["O", "4f", 0.3056, 0.3056, 0]], "relaxed_in": "B3LYP", "starting_structure": "a measured one from the Crystallography Open Database"}, "values": {"electronic_permittivity": 6.24, "static_permittivity": null, "refractive_index": 2.498, "birefringence": 0.239, "lowest_optical_vibration_at_Γ_in_cm⁻¹": -89, "highest_vibration_at_Γ_without_the_longitudinal_shift_in_cm⁻¹": 808, "highest_vibration_at_Γ_with_the_longitudinal_shift_in_cm⁻¹": 808}, "notes_on_the_results": {"notes": ["Electronic permittivity ε∞, with the ions held: 5.83 in the plane of a and b and 7.05 along c, with a mean of 6.24. Well below the gap and above the vibrations, the mean gives a refractive index of 2.498, and the birefringence is 0.239, with the higher index for a field along c.", "Born charges in e, as means over directions: Ti +6.44 (principal values +5.06, +6.86 and +7.40), O −3.22 (principal values −4.63, −3.70 and −1.33).", "The static permittivity is too unsure to count as a result. A vibration at Γ is imaginary, at 89i cm⁻¹, so in B3LYP the crystal would distort, unless zero-point motion or heat holds it. The ions' response holds only at a minimum. Moving the atoms along the vibration at 89i cm⁻¹ would lower the space group to P4_2nm. From the electrons and the real vibrations alone, the static permittivity would be 7.70 in the plane of a and b and 7.05 along c, with a mean of 7.48.", "Optical vibrations at Γ, without the longitudinal shift, in cm⁻¹: 89i*, 54i* (×2), 33i, 166, 373* (×2), 379, 445 (×2), 447, 499* (×2), 587, 808. Those marked * are infrared-active. The lowest one's kinetic energy is 60% O and 40% Ti, and the highest one's 100% O. With the field that a long polar wave brings, the polar vibrations reach 797 cm⁻¹ at most, so the highest frequency is still the 808 of one that isn't polar."], "on_the_method": {"caveats": ["The static permittivity is too unsure to count as a result. A vibration at Γ is imaginary, at 89i cm⁻¹, so in B3LYP the crystal would distort, unless zero-point motion or heat holds it."]}}, "run_times": {"this_calculation": ["Our DFT code, B3LYP DFPT Γ-point phonons with their ground state (6 atoms, 250 k-points): 2.2 min on 16 vCPUs (Intel Xeon).", "Our DFT code, B3LYP single point (6 atoms, 72 k-points): 6 s on 16 vCPUs (Intel Xeon).", "Our DFT code, B3LYP DFPT permittivity and Born charges with their ground state, 2 runs (6 atoms): 29 s (72 k-points) and 64 s (250 k-points) on 16 vCPUs.", "Together these used 61 vCPU-minutes."]}}